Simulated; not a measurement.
{"formula": "LiTbSe2", "space_group": "R-3m", "property": "electronic permittivity and Born charges", "method": {"name": "HSE06 perturbation theory, with the ions held, on the structure from r²SCAN", "program": "our DFT code", "known_error": "In our tests of HSE06 on 19 crystals without moments, the electronic permittivity was typically 2% from the measured one, and at worst 35% too low, but no tested crystal had 4f in the core."}, "notes": ["The indices and the reflectance, at normal incidence, hold well below the gap and above the vibrations, and the polarisability is by Clausius and Mossotti's relation. A single permittivity is a mean over directions, and the single index and the reflectance follow from the mean electronic permittivity. The principal indices are listed lowest first, and the birefringence is their spread.", "Tensors have x along a and y in the plane of a and b, and a Born tensor is that of the atom at its site's listed position, with a row for each direction of the field.", "The structure's stability wasn't tested in HSE06.", "The remaining notes are on the crystal's structure and ground state.", "Tb is calculated as trivalent, with its 4f electrons held in the core, so their moment and levels are left out. Its PAW file is pslibrary's, regenerated with an added f projector that was set by agreement with VASP.", "The gap in r²SCAN is typically 20 to 30% too narrow, by our tests."], "caution": "The crystal's structure or ground state is in some doubt; see the notes after the results.", "values": {"electronic_permittivity": 6.0, "refractive_index": 2.45, "principal_refractive_indices": [2.312, 2.516, 2.516], "birefringence": 0.204, "reflectance_below_the_gap": 0.177, "electronic_polarisability_Å3_per_formula_unit": 13.9, "electronic_permittivity_tensor": [[6.33, 0, 0], [0, 6.33, 0], [0, 0, 5.34]], "born_charges_e": [{"site": "Li", "mean": 1.44, "tensor": [[1.28, 0, 0], [0, 1.28, 0], [0, 0, 1.75]]}, {"site": "Tb", "mean": 3.59, "tensor": [[4.22, 0, 0], [0, 4.22, 0], [0, 0, 2.34]]}, {"site": "Se", "mean": -2.52, "tensor": [[-2.75, 0, 0], [0, -2.75, 0], [0, 0, -2.04]]}]}, "structure": {"cell": {"a": 4.074, "c": 19.484}, "sites": [["Li", "3a", 0, 0, 0], ["Tb", "3b", 0, 0, 0.5], ["Se", "6c", 0, 0, 0.2507]], "relaxed_in": "r²SCAN", "starting_structure": "a calculated one from the Materials Project"}, "ground_state": {"method": "r²SCAN", "program": "our DFT code", "energy_above_hull_meV_per_atom": 0, "magnetic_order_without_4f_moments": "none"}, "notes_on_the_results": {"notes": ["The field's first k-mesh was too coarse, so HSE06's response is from a finer one.", "The remaining notes are on the crystal's structure and ground state.", "Learned potentials relaxed some other structures of this formula and put them higher, and DFT didn't calculate them, so one may still be lower."]}, "run_times": {"this_property": ["Our DFT code, HSE06 single point (4 atoms, 36 k-points): 11 s on 16 vCPUs (AMD EPYC).", "Our DFT code, HSE06 DFPT permittivity and Born charges with their ground state (4 atoms, 36 k-points): 68 s on 16 vCPUs (AMD EPYC).", "Our DFT code, HSE06 DFPT permittivity and Born charges with their ground state (4 atoms, 108 k-points, 864-point k-mesh for the field's response in a reduced basis, 1,176-point k-mesh for the sum of the electric susceptibility, 3×3×3 k-mesh for the exact exchange in that response): 5.2 min on 32 vCPUs (AMD EPYC).", "Together these used 3.1 vCPU-hours."]}}